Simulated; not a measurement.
{"formula": "C5H11MnNO6", "space_group": "Cc", "property": "surface energy and band edges", "of": {"face": "(0 0 1)", "terminations": ["O, with CH (out of C3H3N) at 0.51 Å, O at 1.23 Å, H at 2.25 Å, Mn at 2.39 Å and H at 2.90 Å beneath it as cut", "H, with H at 0.79 Å, C at 0.87 Å, H at 0.99 Å, O at 1.55 Å, HO at 1.63 Å, H at 1.95 Å, C2H2N (out of C3H3N) at 2.13 Å and O at 2.79 Å beneath it as cut"]}, "method": {"name": "r²SCAN+U+rVV10 (U = 1.7 eV on Mn) on a slab", "program": "dft"}, "notes": ["The cut isn't flat, but goes round some atoms.", "The cut breaks 5.0 Mn–O (2.16 to 2.20 Å) bonds per nm², besides 1.7 H···O (1.77 Å) hydrogen bonds, for the two new faces together.", "The slab's two sides differ, so its energy and stress are their means, and any pair of numbers is in the order of the terminations.", "With a U, the d or f electrons at a face may have several states, and no other was sought.", "The slab is bare and stoichiometric. A learned potential (PET-OMat) chose its cut.", "The remaining notes are on the crystal's structure and ground state.", "In our tests on oxides of divalent Mn or Ni, the gap in r²SCAN with a U was mostly too narrow, by up to 1.8 eV.", "r²SCAN+U+rVV10 can choose the wrong magnetic order, or give one to a crystal that really has none."], "caution": "Some of these results are doubtful; see the notes after them.", "values": {"mean_surface_energy_J_per_m2": null, "ionisation_energy_eV": null, "electron_affinity_eV": null}, "structure": {"cell": {"a": 14.338, "b": 8.313, "c": 8.728, "beta": 121.8}, "sites": [["N", "4a", 0.0039, 0.1976, 0.0073], ["H", "4a", 0.0116, 0.3926, 0.8612], ["H", "4a", 0.0631, 0.2072, 0.8339], ["H", "4a", 0.0535, 0.336, 0.5186], ["H", "4a", 0.114, 0.3622, 0.199], ["H", "4a", 0.1129, 0.1676, 0.2863], ["H", "4a", 0.1766, 0.1968, 0.1595], ["H", "4a", 0.2701, 0.0425, 1.0295], ["H", "4a", 0.2964, 0.4369, 0.4468], ["H", "4a", 0.4179, 0.2626, 0.2275], ["H", "4a", 0.4418, 0.2531, 0.5212], ["H", "4a", 0.4914, 0.4265, 0.49], ["Mn", "4a", 0.3025, 0.2514, 0.7679], ["C", "4a", 0.0544, 0.2031, 0.5201], ["C", "4a", 0.1094, 0.2331, 0.1755], ["C", "4a", 0.2655, 0.4752, 0.005], ["C", "4a", 0.3298, 0.0281, 0.514], ["C", "4a", 0.4984, 0.2368, 0.3451], ["O", "4a", 0.1448, 0.1317, 0.6037], ["O", "4a", 0.2515, 0.3331, 0.948], ["O", "4a", 0.2467, 0.4752, 0.622], ["O", "4a", 0.3572, 0.1644, 0.5899], ["O", "4a", 0.3663, 0.03, 0.9237], ["O", "4a", 0.4629, 0.3682, 0.9358]], "relaxed_in": "r²SCAN+U+rVV10 (U = 1.7 eV on Mn)", "starting_structure": "a measured one from the Crystallography Open Database", "slab": {"atoms": 144, "thickness_A": 22.3, "surface_cell": {"a": 8.29, "b": 8.29, "gamma": 119.8}}}, "ground_state": {"method": "r²SCAN+U+rVV10", "program": "dft", "energy_above_hull_meV_per_atom": 120, "magnetic_order": "antiferromagnetic"}, "notes_on_the_results": {"notes": ["As cut, the slab has an electric field inside, from a polar cut or from charge that passes between its sides, and it wasn't relaxed. Another termination of this face needn't have one. Such a field tilts a slab's levels, and makes its energy depend on its thickness. So its figures are unreliable, and none is given as a value.", "The remaining notes are on the crystal's structure and ground state.", "In rougher runs, whose k-points may differ, another magnetic order lies only 2.3 meV per Mn above the one that is given, and has a gap in r²SCAN+U+rVV10 that is about 0.4 eV narrower."], "on_the_method": {"known_error": "None applies, since it gives no value."}}, "run_times": {"this_property": ["The learned potential PET-OMat, first guess at the structure, which DFT may not use (48 atoms): 16 s on 4 vCPUs (AMD EPYC).", "The learned potential PET-OMat, screening and relaxations of candidate slabs, 8 runs: from 12 s (at most 96 atoms) to 18 min (at most 200 atoms, 7 faces) on 16 vCPUs, summing to 65 min.", "r²SCAN+U+rVV10 single point, 20 runs (spin-polarised): from 15 s (48 atoms, 36 k-points) to 28 min (144 atoms, 49 k-points, cell with vacuum) on 16 vCPUs (AMD EPYC), summing to 76 min.", "r²SCAN+U+rVV10 single point with band energies (48 atoms, 16 k-points, bands at 1 k-point, spin-polarised): 14 s on 16 vCPUs (AMD EPYC).", "HSE06 single point with band energies (48 atoms, 16 k-points, bands at 3 k-points, spin-polarised): 75 s on 16 vCPUs (AMD EPYC).", "Together these used 38 vCPU-hours.", "These runs were for 9 cuts of its faces together."]}}